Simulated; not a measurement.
{"formula": "ScMnGe", "space_group": "Pnma", "property": "relaxed structure and formation energy", "method": {"name": "r²SCAN", "program": "dft", "known_error": "On magnetic metals in our tests, it missed measured formation enthalpies by 0.08 eV per atom and volumes by 2% on average. Its competing phases and elements may have used any of our builds. Put on one zero, their energies agreed within 0.13 meV per atom in nine of ten, but about one magnetic run in fifty ended in another state."}, "notes": ["A learned potential took the relaxation's first steps, and DFT finished it. No distortion of lower symmetry was looked for, except any that an order of spins or orbitals brings, so the crystal may be unstable against one.", "The hull is built from a list of measured and predicted phases of these elements, in the same method. Most of those were relaxed by a learned potential and then loosely by DFT, which in a few left the potential's cell as it was.", "In our tests the cohesive energies of 22 transition metals missed by 0.4 eV per atom on average, and a compound carries its elements' errors in proportion.", "The states at the Fermi level are averaged over about 0.1 eV.", "The formation energy is relative to hcp Sc (ferromagnetic in r²SCAN, unlike the real metal; the moments lower that metal by about 40 meV per Sc atom), antiferromagnetic δ-Mn (lower in r²SCAN than its usual form) and diamond Ge.", "r²SCAN can give a metal moments that are too large, or that the real one lacks, and can choose the wrong order.", "r²SCAN's large moments on Mn made several metals' volumes over 5% too large in our tests."], "caution": "Some of these results are doubtful; see the notes after them.", "structure": {"cell": {"a": 6.731, "b": 3.939, "c": 7.877}, "sites": [["Sc", "4c", 0.0336, 0.25, 0.1785], ["Mn", "4c", 0.1364, 0.25, 0.5593], ["Ge", "4c", 0.2584, 0.25, 0.872]], "relaxed_in": "r²SCAN", "before_relaxation": {"source": "a calculated one from the Open Quantum Materials Database", "space_group": "Pnma", "cell": {"a": 6.676, "b": 3.883, "c": 7.644}, "sites": [["Sc", "4c", 0.0296, 0.25, 0.1799], ["Mn", "4c", 0.1352, 0.25, 0.5575], ["Ge", "4c", 0.267, 0.25, 0.8755]]}}, "values": {"formation_energy_eV_per_atom": -0.687, "energy_above_hull_meV_per_atom": 0, "cohesive_energy_eV_per_atom": 4.4, "band_gap_eV": 0.0, "states_at_fermi_level_per_eV_per_atom": 0.64, "unenhanced_sommerfeld_coefficient_mJ_per_K2_per_mol_of_atoms": 1.51, "density_g_per_cm3": 5.49, "volume_Å3_per_atom": 17.4, "magnetic_order": "antiferromagnetic", "kind_of_order_is_decided_in_this_method": true, "net_moment_μB_per_formula_unit": 0.0, "dimensions_of_bonding": 3, "is_polar": false, "nearest_neighbours_Å": {"Mn–Ge": 2.56, "Sc–Ge": 2.81}, "neighbours": {"Sc": "5 Ge (2 at 2.81, 1 at 2.85 and 2 at 2.86 Å), 6 Mn at 3.07 to 3.26 Å and 4 Sc (2 at 3.46 and 2 at 3.55 Å)", "Mn": "4 Ge (2 at 2.56 and 2 at 2.60 Å), 2 Mn at 2.85 Å and 6 Sc at 3.07 to 3.26 Å [distorted cuboctahedron]", "Ge": "4 Mn (2 at 2.56 and 2 at 2.60 Å) and 5 Sc (2 at 2.81, 1 at 2.85 and 2 at 2.86 Å)"}, "shortest_distances_of_other_pairs_Å": {"Ge–Ge": 3.88}, "lowest_mixture_of_other_formulas": [{"formula": "Sc3Mn2Ge3", "space_group": "Cmcm", "share_of_atoms": 0.889, "formation_energy_eV_per_atom": -0.714, "structure_is_by_analogy": true}, {"formula": "Mn", "share_of_atoms": 0.111}], "energy_above_that_mixture_meV_per_atom": -53}, "notes_on_the_results": {"notes": ["Another structure of this formula, one from the Materials Project in space group P-62m, lies 5 meV per atom above the crystal, which counts as a tie, and has nearly the same volume.", "The relaxed crystal is itself among the listed phases, one built by analogy with a form of ScNiGe.", "In its magnetic order, a distortion strains the crystal by up to 0.8% and shifts atoms by up to 0.03 Å, which is averaged out in the structure that is given."]}, "run_times": {"relaxation_and_ground_state": ["The learned potential PET-OMat, first guess at the structure, which DFT may not use (12 atoms): 10 s on 4 vCPUs (Intel Xeon).", "r²SCAN single point, 8 runs (12 atoms, spin-polarised): from 19 s (180 k-points, light settings) to 41 s (168 k-points, light settings) on 4 vCPUs, summing to 4.3 min.", "r²SCAN single point, 13 runs (spin-polarised): from 9 s (12 atoms, 168 k-points, light settings) to 61 s (24 atoms, 210 k-points) on 16 vCPUs, summing to 5.7 min.", "r²SCAN relaxation, 3 runs (spin-polarised): from 36 s (12 atoms, 200 k-points, 6 steps) to 56 s (24 atoms, 84 k-points, 7 steps) on 16 vCPUs (Intel Xeon), summing to 2.3 min.", "r²SCAN single point with band energies (24 atoms, 210 k-points, bands at 178 k-points, spin-polarised): 2.2 min on 16 vCPUs (Intel Xeon).", "Together these used 3.0 vCPU-hours."]}}